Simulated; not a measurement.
{"material": "amorphous SiO₂/largely crystalline HfO₂ with an oxide layer of 50% Ca and 50% Ga", "family": "dipole layers between amorphous silica and largely crystalline hafnia", "design": {"dopant": "Ca", "codopant": "Ga", "share": 50}, "added_cations_1e14_per_cm2": {"Ca": 3.63, "Ga": 3.63}, "method": "Learned potentials made this structure. NEP89 quenched the two films, and PET-MAD relaxed them, and then, with every mass set to 25 u, melted the middle of the stack at 5000 K, held it at 3200 K for 4.5 ps, cooled it to 1400 K in 9 ps and then to 100 K, and relaxed it. r²SCAN at 500 eV (PAW, Γ point, dipole correction) then relaxed it for up to 12 steps, towards 0.12 eV/Å. Atoms tagged 0 stayed where the potentials put them, and those tagged 2 moved as one body. The undoped stacks' and crystalline oxides' values were calculated beforehand in the DFT code, with the same PAW files. A threshold shift is the vacuum step of a blank, which is the same stack with a layer of HfO₂, less this stack's.", "check_against_measurements": "This method missed its check: for six elements, differences between mean shifts were 0.32 V off, where 0.25 was allowed and predicting no change gives 0.44. That supports a large change's direction, and not its size. The other quantities are unchecked. No measured shift was compared for Ca. No measured shift was compared for Ga.", "limits": "There is no silicon channel, gate metal or fixed charge, and the layer was put at the interface by hand. The potentials have no explicit long-range electrostatics. PET-MAD's energies favour large dipoles more than r²SCAN's do, so it probably exaggerates differences between layers. The slab's free faces can set its gap. The melt's height is fixed by an assumed volume for each oxide, which the added thickness mostly repeats.", "note": "This is one small glass. Its step scatters from glass to glass by 0.6 to 1.2 V, depending on the layer, so only the mean of many is a prediction. A state's shares are as the DFT code divides it among the atoms, and another division would give other shares.", "zero_of_the_shifts": "The blank only adds HfO₂ to HfO₂, which should shift nothing, yet its vacuum step lies 0.26 ± 0.05 V from that of the stack with no layer, for an unknown cause. So the zero of these shifts is unsure by about that much, and those from the blank were mostly more negative than the measured ones.", "threshold_shift_of_all_cells_V": {"mean": -0.454, "standard_error": 0.081, "cells": 127, "mean_from_the_stack_with_no_layer": -0.193}, "r2SCAN": {"vacuum_step_hafnia_less_silica_eV": -1.461, "slab_gap_eV": 4.096, "highest_filled_state_shares": {"Si": 0.0, "O": 0.95, "Hf": 0.05, "Ca": 0.0, "Ga": 0.0}, "lowest_empty_state_shares": {"Si": 0.06, "O": 0.58, "Hf": 0.06, "Ca": 0.06, "Ga": 0.24}, "threshold_shift_V": -0.844, "largest_force_left_eV_per_angstrom": 0.119, "dopants": {"Ca": {"effective_coordination_number": 5.31, "oxygen_bond_angstrom": 2.361, "share_of_its_oxygens_on_Si": 0.47, "share_of_its_oxygens_on_Hf": 0.53}, "Ga": {"effective_coordination_number": 3.71, "oxygen_bond_angstrom": 1.848, "share_of_its_oxygens_on_Si": 0.6, "share_of_its_oxygens_on_Hf": 0.4}}, "Si_O_Si_bridges": 42, "oxygens_on_one_Si": 12, "O_O_bonds": 0}, "structure_from_the_learned_potentials": {"cell_angstrom": [10.5, 10.5, 29.0], "elements": "Si O Si Si Si O O Si O O Si O O O O O Si O Si O O O O Si O Si Si O O O O Si O O O Si Si Si O O O Si Si Si Si O Si O O O O O O Si O O Si O O O O O O O O O Si O O Si O O Hf Hf O O O O Hf O Hf O O O O O O O Hf O O O O Hf Hf O O O Hf Hf O O Hf Hf O O O Hf O O O O O O O Hf Hf O Hf O O O O O O O O Hf O Hf O Hf Hf O O Hf O Hf O Hf O Hf Hf O O O O Ca O O O Ga Ga O Ga Ca O O Ca Ga Ca O", "tags": "000101000001100001110101011000110100001110110110101011000011010011101011212221211122111211212222122122212211221122212211112211121211211221221111111111111111111111", "positions_angstrom": [[4.517, 4.554, 6.41], [3.075, 4.313, 7.103], [4.161, 9.939, 6.427], [7.876, 5.562, 16.232], [8.043, 7.101, 6.492], [4.462, 0.663, 10.425], [4.951, 3.144, 5.753], [3.866, 0.668, 8.908], [1.1, 3.578, 8.77], [8.564, 9.489, 8.858], [5.426, 1.963, 6.77], [9.852, 9.798, 11.383], [9.138, 10.142, 14.052], [9.339, 2.092, 8.498], [1.422, 2.11, 6.662], [8.844, 5.83, 5.896], [1.598, 0.598, 7.243], [5.24, 0.028, 12.929], [2.338, 0.655, 13.222], [7.333, 10.263, 11.017], [9.036, 8.365, 6.554], [4.187, 6.572, 12.148], [6.899, 2.22, 7.336], [0.589, 7.12, 13.146], [2.257, 0.732, 8.721], [5.409, 7.139, 11.269], [8.516, 9.403, 10.464], [7.51, 6.721, 7.99], [4.508, 1.939, 8.124], [8.569, 0.456, 6.601], [1.591, 6.396, 12.083], [8.261, 6.793, 11.786], [5.689, 4.797, 7.516], [8.443, 5.238, 11.508], [2.621, 10.382, 6.207], [6.006, 6.187, 8.289], [9.541, 4.578, 6.611], [8.461, 1.982, 7.116], [4.898, 8.642, 10.961], [5.708, 6.286, 9.901], [8.477, 7.764, 10.555], [9.264, 9.726, 7.391], [3.813, 3.484, 13.057], [2.972, 5.56, 12.359], [1.624, 3.633, 7.217], [0.729, 0.839, 13.054], [10.28, 10.021, 12.915], [5.227, 0.574, 5.955], [6.721, 7.058, 12.264], [0.638, 4.596, 6.352], [10.474, 4.24, 13.072], [5.017, 7.252, 7.568], [0.846, 8.744, 13.329], [4.43, 10.028, 11.646], [9.304, 4.631, 8.245], [4.519, 5.859, 5.418], [5.155, 7.275, 5.941], [0.322, 10.137, 7.436], [2.538, 0.148, 14.758], [2.854, 10.102, 12.109], [6.736, 7.377, 5.558], [3.109, 4.779, 13.833], [4.384, 8.617, 5.52], [4.37, 9.854, 8.066], [9.459, 7.178, 12.862], [9.75, 3.284, 10.716], [9.227, 3.945, 12.12], [8.979, 3.137, 6.095], [10.479, 5.297, 19.513], [10.008, 3.449, 9.13], [3.42, 4.164, 11.58], [8.086, 3.067, 12.914], [3.605, 2.786, 22.061], [1.818, 6.388, 19.461], [8.848, 1.375, 21.576], [3.607, 1.414, 23.536], [1.858, 3.904, 21.759], [3.635, 10.465, 19.652], [0.106, 2.789, 22.057], [7.051, 2.422, 19.912], [5.418, 0.988, 19.358], [5.235, 4.921, 17.985], [5.353, 1.375, 21.575], [3.603, 6.674, 23.506], [1.893, 2.457, 17.916], [0.084, 7.781, 19.895], [7.301, 10.463, 19.106], [1.86, 9.161, 21.747], [5.318, 6.332, 19.495], [7.024, 1.49, 15.062], [7.105, 4.234, 23.58], [3.564, 5.214, 19.859], [3.602, 4.232, 23.582], [0.108, 8.044, 22.028], [5.353, 5.382, 23.145], [8.854, 3.901, 21.765], [8.787, 2.771, 18.074], [3.611, 9.47, 23.566], [8.858, 0.119, 23.153], [0.198, 9.076, 18.103], [5.353, 3.902, 21.769], [0.107, 4.234, 23.574], [7.108, 8.04, 22.032], [3.578, 3.811, 18.418], [0.104, 6.674, 23.499], [5.351, 6.629, 21.553], [3.568, 2.49, 19.941], [8.816, 6.545, 19.419], [5.362, 9.158, 21.75], [1.857, 6.634, 21.549], [5.238, 10.175, 17.703], [8.699, 5.238, 17.635], [7.102, 1.416, 23.537], [0.109, 9.472, 23.566], [0.107, 1.415, 23.526], [8.901, 1.221, 19.354], [3.609, 8.041, 22.029], [7.102, 6.674, 23.508], [6.952, 3.724, 18.291], [1.935, 4.965, 17.945], [9.522, 0.455, 17.164], [8.905, 8.078, 17.97], [8.849, 6.63, 21.55], [7.112, 9.471, 23.571], [7.134, 5.206, 19.66], [3.559, 7.741, 19.905], [0.061, 0.016, 19.568], [1.857, 5.382, 23.138], [7.148, 6.957, 16.398], [7.102, 2.788, 22.062], [0.172, 2.546, 19.849], [6.884, 8.753, 17.842], [8.855, 5.382, 23.14], [0.874, 6.5, 14.601], [7.072, 7.744, 19.834], [5.36, 0.12, 23.154], [1.861, 1.378, 21.574], [0.161, 3.815, 18.131], [8.858, 9.159, 21.748], [1.861, 0.12, 23.151], [5.291, 2.437, 17.976], [1.896, 1.101, 19.46], [3.57, 8.959, 18.156], [6.998, 4.181, 15.999], [1.806, 7.774, 18.011], [7.282, 9.492, 15.999], [2.996, 2.118, 13.22], [6.622, 1.506, 11.914], [3.615, 8.653, 16.052], [5.374, 3.224, 13.374], [8.887, 5.649, 14.995], [0.056, 4.816, 14.805], [1.992, 8.896, 15.388], [0.254, 3.551, 16.063], [6.934, 3.182, 14.431], [5.183, 10.322, 15.259], [1.915, 10.333, 17.771], [5.204, 7.666, 18.019], [8.891, 8.011, 15.188], [8.376, 0.429, 15.678], [1.004, 1.311, 16.126], [0.336, 8.942, 16.03]]}, "structure_after_r2SCAN": {"cell_angstrom": [10.5, 10.5, 29.0], "elements": "Si O Si Si Si O O Si O O Si O O O O O Si O Si O O O O Si O Si Si O O O O Si O O O Si Si Si O O O Si Si Si Si O Si O O O O O O Si O O Si O O O O O O O O O Si O O Si O O Hf Hf O O O O Hf O Hf O O O O O O O Hf O O O O Hf Hf O O O Hf Hf O O Hf Hf O O O Hf O O O O O O O Hf Hf O Hf O O O O O O O O Hf O Hf O Hf Hf O O Hf O Hf O Hf O Hf Hf O O O O Ca O O O Ga Ga O Ga Ca O O Ca Ga Ca O", "tags": "000101000001100001110101011000110100001110110110101011000011010011101011212221211122111211212222122122212211221122212211112211121211211221221111111111111111111111", "positions_angstrom": [[4.517, 4.554, 6.41], [3.075, 4.313, 7.103], [4.161, 9.939, 6.427], [7.487, 5.277, 16.08], [8.043, 7.101, 6.492], [4.362, 0.573, 10.444], [4.951, 3.144, 5.753], [3.866, 0.668, 8.908], [1.1, 3.578, 8.77], [8.564, 9.489, 8.858], [5.426, 1.963, 6.77], [9.733, 9.587, 11.314], [8.764, 9.914, 13.852], [9.339, 2.092, 8.498], [1.422, 2.11, 6.662], [8.844, 5.83, 5.896], [1.598, 0.598, 7.243], [4.949, -0.314, 12.932], [2.084, 0.48, 13.161], [7.14, 9.755, 11.027], [9.036, 8.365, 6.554], [4.149, 6.346, 12.13], [6.899, 2.22, 7.336], [0.392, 6.846, 13.1], [2.257, 0.732, 8.721], [5.269, 7.066, 11.229], [8.425, 9.129, 10.399], [7.51, 6.721, 7.99], [4.508, 1.939, 8.124], [8.569, 0.456, 6.601], [1.521, 6.248, 12.1], [8.093, 6.617, 11.664], [5.689, 4.797, 7.516], [8.092, 5.036, 11.501], [2.621, 10.382, 6.207], [6.006, 6.187, 8.289], [9.541, 4.578, 6.611], [8.461, 1.982, 7.116], [4.57, 8.476, 10.881], [5.676, 6.233, 9.884], [8.493, 7.487, 10.398], [9.264, 9.726, 7.391], [3.634, 3.251, 12.92], [2.891, 5.382, 12.331], [1.624, 3.633, 7.217], [0.451, 0.623, 13.091], [10.053, 9.782, 12.868], [5.227, 0.574, 5.955], [6.62, 7.095, 12.181], [0.638, 4.596, 6.352], [10.257, 4.249, 12.985], [5.017, 7.252, 7.568], [0.634, 8.507, 13.295], [4.172, 9.881, 11.572], [9.304, 4.631, 8.245], [4.519, 5.859, 5.418], [5.155, 7.275, 5.941], [0.322, 10.137, 7.436], [2.27, -0.105, 14.667], [2.577, 10.006, 11.972], [6.736, 7.377, 5.558], [3.044, 4.562, 13.772], [4.384, 8.617, 5.52], [4.37, 9.854, 8.066], [9.287, 6.962, 12.76], [9.704, 3.273, 10.693], [9.021, 3.817, 12.064], [8.979, 3.137, 6.095], [9.986, 4.903, 19.366], [10.008, 3.449, 9.13], [3.214, 3.992, 11.489], [7.99, 2.836, 12.875], [3.078, 2.362, 21.845], [1.303, 6.005, 19.243], [8.321, 0.951, 21.36], [3.08, 0.99, 23.319], [1.33, 3.48, 21.543], [3.132, 10.068, 19.457], [-0.421, 2.365, 21.84], [6.516, 2.037, 19.694], [4.898, 0.614, 19.152], [4.707, 4.538, 17.76], [4.826, 0.951, 21.359], [3.076, 6.249, 23.29], [1.372, 2.094, 17.721], [-0.421, 7.392, 19.679], [6.796, 10.093, 18.906], [1.333, 8.736, 21.531], [4.807, 5.937, 19.268], [6.757, 1.24, 14.803], [6.578, 3.81, 23.363], [3.046, 4.816, 19.636], [3.075, 3.807, 23.365], [-0.419, 7.62, 21.811], [4.826, 4.958, 22.929], [8.326, 3.477, 21.548], [8.254, 2.429, 17.867], [3.084, 9.046, 23.349], [8.331, -0.305, 22.937], [-0.292, 8.73, 17.909], [4.826, 3.478, 21.553], [-0.42, 3.81, 23.358], [6.581, 7.616, 21.815], [3.049, 3.436, 18.194], [-0.423, 6.25, 23.283], [4.824, 6.205, 21.337], [3.065, 2.094, 19.712], [8.339, 6.186, 19.212], [4.835, 8.734, 21.534], [1.33, 6.209, 21.333], [4.74, 9.795, 17.508], [8.333, 4.942, 17.447], [6.575, 0.992, 23.32], [-0.418, 9.047, 23.349], [-0.42, 0.991, 23.31], [8.398, 0.852, 19.147], [3.082, 7.617, 21.813], [6.575, 6.25, 23.292], [6.415, 3.339, 18.071], [1.406, 4.605, 17.727], [9.062, 0.148, 17.046], [8.424, 7.75, 17.765], [8.322, 6.206, 21.334], [6.585, 9.047, 23.354], [6.636, 4.83, 19.402], [3.041, 7.334, 19.683], [-0.442, -0.372, 19.391], [1.33, 4.958, 22.922], [6.695, 6.637, 16.228], [6.575, 2.364, 21.846], [-0.356, 2.151, 19.635], [6.394, 8.387, 17.653], [8.328, 4.958, 22.924], [0.605, 6.287, 14.595], [6.571, 7.354, 19.606], [4.833, -0.304, 22.938], [1.334, 0.953, 21.358], [-0.368, 3.453, 17.959], [8.33, 8.735, 21.532], [1.334, -0.304, 22.935], [4.779, 2.046, 17.737], [1.393, 0.719, 19.256], [3.067, 8.568, 17.96], [6.61, 3.901, 15.844], [1.288, 7.408, 17.791], [6.836, 9.207, 15.82], [2.739, 1.942, 13.161], [6.79, 0.821, 12.388], [3.13, 8.266, 15.864], [5.187, 2.924, 13.18], [8.512, 5.407, 14.847], [-0.278, 4.618, 14.763], [1.528, 8.565, 15.193], [-0.244, 3.217, 15.882], [6.687, 2.979, 14.259], [4.659, 9.959, 15.177], [1.433, 9.974, 17.584], [4.708, 7.292, 17.814], [8.405, 7.744, 14.97], [7.96, 0.126, 15.563], [0.56, 0.963, 15.929], [-0.145, 8.752, 15.818]]}, "run_times": ["melt and quench of 2 cells with the learned potential PET-MAD, 64 runs (162 atoms): 1,924 to 5,153 s each on 4 vCPUs (AMD EPYC, Intel Xeon).", "r²SCAN relaxation, 127 runs (162 atoms): 104 to 951 s each on 16 vCPUs (AMD EPYC, Intel Xeon).", "HSE06 single point, 4 runs (162 atoms): 453 to 1,264 s each on 16 vCPUs (AMD EPYC, Intel Xeon)."]}